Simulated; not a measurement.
{"formula": "Ti6ON", "space_group": "P-31c", "property": "relaxed structure and formation energy", "method": {"name": "r²SCAN", "program": "dft", "known_error": "On compounds other than oxides and halides in our tests, it missed measured formation enthalpies by 0.06 eV per atom and volumes by 1.6% on average. Its competing phases and elements may have used one too. Put on one zero, their energies agreed within 0.13 meV per atom in nine of ten, but about one magnetic run in fifty ended in another state."}, "notes": ["A learned potential took the relaxation's first steps, and DFT finished it. No distortion of lower symmetry was looked for, except any that an order of spins or orbitals brings, so the crystal may be unstable against one.", "The hull is built from a list of measured and predicted phases of these elements, in the same method. Most of those were relaxed by a learned potential and then loosely by DFT, which in a few left the potential's cell as it was.", "In our tests the cohesive energies of 22 transition metals missed by 0.4 eV per atom on average, and a compound carries its elements' errors in proportion.", "The states at the Fermi level are averaged over about 0.1 eV.", "The formation energy is relative to ω-Ti (lower in r²SCAN than its usual form), O₂ molecules and N₂ molecules.", "Our list of phases has no other structure of this formula, so none was compared."], "structure": {"cell": {"a": 5.15, "c": 9.47}, "sites": [["Ti", "12i", 0.0071, 0.3307, 0.1195], ["O", "2c", "1/3", "2/3", 0.25], ["N", "2a", 0, 0, 0.25]], "relaxed_in": "r²SCAN", "before_relaxation": {"source": "a calculated one, made by putting other elements into a structure from the Materials Project or the Crystallography Open Database and relaxing it with the learned potential PET-OMat", "space_group": "P-31c", "cell": {"a": 5.16, "c": 9.533}, "sites": [["Ti", "12i", 0.0054, 0.3293, 0.12], ["O", "2c", "1/3", "2/3", 0.25], ["N", "2a", 0, 0, 0.25]]}}, "values": {"formation_energy_eV_per_atom": -1.298, "energy_above_hull_meV_per_atom": 17, "cohesive_energy_eV_per_atom": 5.77, "band_gap_eV": 0.0, "states_at_fermi_level_per_eV_per_atom": 0.48, "unenhanced_sommerfeld_coefficient_mJ_per_K2_per_mol_of_atoms": 1.13, "density_g_per_cm3": 4.84, "volume_Å3_per_atom": 13.6, "magnetic_order": "none", "dimensions_of_bonding": 3, "is_polar": false, "nearest_neighbours_Å": {"Ti–N": 2.09, "Ti–O": 2.11}, "neighbours": {"Ti": "1 N at 2.09 Å, 1 O at 2.11 Å (N–Ti–O 90°) and 12 Ti at 2.82 to 3.05 Å", "O": "6 Ti at 2.11 Å [OTi₆ octahedron]", "N": "6 Ti at 2.09 Å [NTi₆ octahedron]"}, "lowest_mixture_of_other_formulas": [{"formula": "Ti2N", "space_group": "P4_2/mnm", "share_of_atoms": 0.375, "formation_energy_eV_per_atom": -1.458, "structure_is_from": "the Materials Project"}, {"formula": "Ti3O", "space_group": "Cmmm", "share_of_atoms": 0.333, "formation_energy_eV_per_atom": -1.531, "structure_is_from": "our own calculations"}, {"formula": "Ti6O", "space_group": "P-31c", "share_of_atoms": 0.292, "formation_energy_eV_per_atom": -0.886, "structure_is_from": "the Materials Project"}], "energy_above_that_mixture_meV_per_atom": 17}, "notes_on_the_results": {"notes": ["The Ti₃O in the mixture lies 6 meV per atom below a measured form, which is in space group P-31c (COD 1529954).", "No lower state came from starting with parallel spins."]}, "run_times": {"relaxation_and_ground_state": ["The learned potential PET-MAD, first guess at the structure, which DFT may not use (16 atoms): 12 s on 4 vCPUs (AMD EPYC).", "r²SCAN single point, 2 runs (16 atoms): 6 s (196 k-points, light settings) and 13 s (48 k-points, spin-polarised) on 4 vCPUs (AMD EPYC).", "r²SCAN single point, 3 runs (16 atoms): from 8 s (196 k-points, spin-polarised, light settings) to 12 s (600 k-points) on 16 vCPUs (AMD EPYC), summing to 29 s.", "r²SCAN relaxation (16 atoms, 196 k-points, 5 steps): 11 s on 16 vCPUs (AMD EPYC).", "r²SCAN single point with band energies (16 atoms, 320 k-points, bands at 144 k-points): 11 s on 16 vCPUs (AMD EPYC).", "Together these used 16 vCPU-minutes."]}}